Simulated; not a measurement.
{"formula": "Tl3Pu2TiS6", "space_group": "C2/m", "property": "refractive index and optical absorption", "method": {"name": "r²SCAN by independent particles, moved to HSE06's gap, without excitons, local fields, phonons or spin–orbit coupling", "program": "dft", "known_error": "We have no test on magnets, and in our tests on 54 other crystals with direct gaps over 1.2 eV, it missed the refractive index measured below the gap by 3% on average."}, "notes": ["Spin–orbit coupling, which is left out, splits a partly filled f shell, and may change the gap and this spectrum markedly.", "HSE06 can hold up moments and open a false gap in a compound that is really a metal, as many with one d electron or a mixed valence are.", "The onsets share the error of HSE06's gap. We have no test on such magnets, and in our tests on four magnetic dioxides of actinides HSE06 missed the measured gap by 0.3 eV on average.", "The remaining notes are on the crystal's structure and ground state.", "A partly filled 5f shell has several states in r²SCAN, and a calculation can end in one that is up to 0.1 eV per atom above the lowest, with another gap and another ranking of the magnetic orders.", "r²SCAN puts the filled 5f levels of plutonium too high and the empty ones too low, so the real gap may be much wider than r²SCAN's.", "r²SCAN can choose the wrong magnetic order, or give one to a crystal that really has none."], "caution": "Some of these results are doubtful; see the notes after them.", "values": {"refractive_index_at_long_wavelengths": 2.8, "electronic_permittivity": 7.85, "refractive_index_at_589_nm": 3.33, "refractive_index_at_589_nm_by_polarisation": {"nearly perpendicular to the ab plane": 2.86, "along b": 3.58, "at 9° from a": 3.52}, "birefringence_at_long_wavelengths": 0.203, "birefringence_at_589_nm": 0.722, "abbe_number": null, "onset_of_direct_absorption_at_1_per_μm_eV": 1.81, "onset_above_band_gap_eV": 0.05, "onset_of_direct_absorption_at_10_per_μm_eV": 2.0, "direct_absorption_at_589_nm_per_μm": 19, "efficiency_of_an_ideal_solar_cell_0.5_μm_thick_by_direct_absorption_percent": 26.0}, "structure": {"cell": {"a": 6.966, "b": 11.784, "c": 7.745, "beta": 106.36}, "sites": [["Tl", "2a", 0, 0, 0], ["Tl", "4g", 0, 0.33, 0], ["Pu", "4h", 0, 0.1679, 0.5], ["Ti", "2d", 0, 0.5, 0.5], ["S", "4i", 0.2621, 0, 0.6972], ["S", "8j", 0.2185, 0.3457, 0.6926]], "relaxed_in": "r²SCAN", "starting_structure": "a calculated one from the Alexandria database"}, "ground_state": {"method": "r²SCAN", "program": "dft", "energy_above_hull_meV_per_atom": 40, "magnetic_order": "ferromagnetic", "kind_of_order_is_decided_in_this_method": false}, "notes_on_the_results": {"notes": ["Every transition is moved up by 1.45 eV, which makes the least direct gap 1.80 eV, as in HSE06. The band gap in HSE06 is 1.76 eV, and without phonons nothing is absorbed between the two.", "The transition across r²SCAN's least direct gap, at Γ, is forbidden or nearly so: its Kane energy 2|p|²/m is under 0.01 eV. The first transition at that point whose mean Kane energy is 1 eV or more lies 2.73 eV higher.", "The polarisations' onsets lie close together: their spread, from where one reaches 1 per μm to where all do, is 0.04 eV.", "Up to 9 eV, the mean ε₂, smoothed by 0.1 eV, has peaks of 6.1 at 2.3 eV, 3.6 at 2.8 eV and 11 at 5.9 eV.", "Light of 589 nm lies above the direct gap, so the index there is the real part of a complex one, which we haven't tested and which can change fast with the wavelength. The mean index doesn't rise from 656 nm to 486, where it is 3.43 and 2.54, so it has no Abbe number.", "Sunlight (AM1.5G) offers 20.6 mA/cm² above the band gap of 1.76 eV, of which a film 500 nm thick on a mirror, with no reflection at its front, absorbs 19.3. With only the radiative loss of a perfect absorber with that gap, a film's efficiency would be 26.0%. That is as uncertain as the absorption near the edge.", "The shift exceeds the gap that it corrects, so the strength of the absorption near the edge is uncertain. Where that absorption is strong, the index is uncertain too, even at long wavelengths. In a magnet one shift for all transitions is crude, and those within an ion's own shell, which colour many such crystals, are missing. With Tl and Pu, spin–orbit coupling could lower the edge by anything from almost nothing to about 1.2 eV, and no value from this spectrum is corrected for that. If p, d or f levels of Tl and Pu form a band edge, spin–orbit coupling mixes them, which can brighten a weak or forbidden transition, though not one that parity forbids. r²SCAN misplaces the f levels of Pu, so the transitions from or to them are unreliable.", "The remaining notes are on the crystal's structure and ground state.", "The ground state's moments on plutonium are the spins alone, without the orbital moments that spin–orbit coupling brings. The real moments on plutonium, and their order, may be quite different, or they may vanish.", "The magnetic order is undecided, since the lowest states are too close to rank with confidence."]}, "run_times": {"this_property": ["HSE06 single point with band energies, 2 runs (12 atoms, 3×3×3 k-mesh, bands at 7 k-points, spin-polarised): 6.6 to 7.8 min each on 16 vCPUs (Intel Xeon).", "PBEsol+U single point, 2 runs (12 atoms, 12 k-points, spin-polarised): 18 to 43 s each on 4 vCPUs (Intel Xeon).", "PBEsol+U search for the lowest filling of the orbitals (12 atoms, 12 k-points, spin-polarised, light settings): 77 s on 4 vCPUs (Intel Xeon).", "r²SCAN single point with independent-particle optics, 2 runs (12 atoms, 160 k-points, spin-polarised): 1.8 min (1 k-point for the optics, 45 empty bands) and 14 min (85 empty bands, k·p interpolation between the k-points) on 16 vCPUs (Intel Xeon).", "Together these used 8.2 vCPU-hours."]}}